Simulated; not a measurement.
{"title": "Selective deposition: a molecule's loss from a full layer of SiMe₂(NMe₂)₂ [bis(dimethylamino)dimethylsilane] on bare cubic TaN(100), distorted, by H₂O [water]", "notation": "A star marks what is bound to the surface. Where an atom or a bond is called the face's, it may be the layer's.", "scope": "Only a few sorts of loss were searched, and “the by-product” is whatever leaves the layer. The co-reactant has to react within the layer. Any that splits elsewhere on the metal and diffuses in is left out. No other isomer of what leaves was searched.", "series": [{"series": "Selective deposition: a molecule's loss from a layer of SiMe₂(NMe₂)₂ [bis(dimethylamino)dimethylsilane] on each surface, by H₂O [water]", "what_changes": "the surface"}, {"series": "Selective deposition: a molecule's loss from a layer of each inhibitor on bare cubic TaN(100), distorted, by H₂O [water]", "what_changes": "the inhibitor"}, {"series": "Selective deposition: a molecule's loss from a layer of SiMe₂(NMe₂)₂ [bis(dimethylamino)dimethylsilane] on bare cubic TaN(100), distorted, by each co-reactant", "what_changes": "the co-reactant"}], "method": {"slab": "The slab was cut from the bulk crystal, with 3 atomic layers. The lowest is held at the bulk's places. The best arrangements from annealing with the learned potential PET-MAD-S were at most 0.01 eV lower in DFT. It carries a layer of SiC₄H₁₂N and C₂H₆N from SiMe₂(NMe₂)₂, held by Si–N and N–Ta bonds (SiMe₂(NMe₂)₂ → SiC₄H₁₂N* + C₂H₆N*), with 2 in the cell, or 1.3 per nm². Learned potentials proposed that packing, and it's full by our own criterion. For each sort of loss up to three molecules were tried, from the half that the potential finds better held (or the nearest pairs, for a disulfide), and the easiest is given. A weaker one may go sooner, and the last ones later. For this record DFT relaxed all but the 32 held atoms of the slab's 150 (Ta₄₈Si₂C₁₂H₃₆N₅₂), in a periodic cell of 12.41 by 12.41 Å at 90° (1.54 nm²) that is 25 Å high.", "dft": "Plane-wave PAW DFT, with a cutoff of 540 eV (around which the plane waves fade out), a 3×3 mesh of k-points centred on Γ, Gaussian smearing of 0.2 eV and a dipole correction. Each gas is one molecule in a box, at the same cutoff. Structures were converged on r²SCAN+rVV10's own forces, to 0.03 eV/Å unless a doubt says otherwise, by our optimiser, in which a learned potential only chooses the next point. Each energy is then a single point with a search for lower electronic states, magnetic ones included.", "search_for_poses": "The bound state is the lowest unreacted one that the searches for reactions met, so only places near the reacting sites were tried.", "search_for_reactions": "The sorts of reaction were chosen by rule, from the molecule's groups and the face's sites. Each was searched with the potential PET-MAD (PET-MAD-S 1.6, learned from r²SCAN without spin), with D3(BJ) added, from many docked starts at a few sites of each kind, by climbing from half-made bonds and by driving them. It would flatten this face, so its forces on the face's atoms were shifted to vanish at DFT's structure. DFT followed the likeliest paths of the likeliest sorts, going by their tops and by how firmly their products are held. A product is its own path's, and a lower one may lie at another site. No barrier was searched for between the gas, the bound state and a path's own start. A lower path, or another reaction altogether, may exist.", "states": "All of these are r²SCAN+rVV10's, unless a key names another method. An atom's number is its place in the cell, and a bonded neighbour is any atom within about 1.3 times the sum of the covalent radii, which at a saddle can be a mere contact. Positions are those of the molecule and the atoms that hold it, with the vacuum along +z."}, "known_errors": ["This method's transition states missed our check against measurements: r²SCAN+rVV10 put 18 of 19, mostly of small molecules on silicon and metals, lower against the gas than experiments do, and was off by 0.38 eV on average (76% of their mean size, or 3.7 decades in a rate at 250 °C), and rev-vdW-DF2 by 0.30 eV (59%). A second check judged r²SCAN+rVV10's mean errors by pass marks that we fixed beforehand. Its measurements are mostly of small molecules, and its desorptions mostly of weakly bound ones, near 200 K. The 55 free-energy barriers to desorption from metals were 22% off, mostly too high, which passes, but is no better than guessing one value for all (rev-vdW-DF2 was 30% off, mostly too low, and misses). Without Au and Ag r²SCAN+rVV10's error is 32%, which would miss. The 31 on bare oxides and graphite were 18% off, which passes (rev-vdW-DF2 was 29% off, and misses). The 20 prefactors of desorption were 1.5 decades off, mostly too high, which only just passes, but is no better than guessing one value for all. The 16 free-energy barriers to a first reaction on metals were 26% off, mostly too low, which misses (rev-vdW-DF2 was 26% off, mostly too low, and misses). The 14 free-energy barriers to a layer's decomposition on metals were 51% off, mostly too high, which misses, and is no better than guessing one value for all (rev-vdW-DF2 was 50% off, and misses). The worst was four times too high, in a perfect layer that left its fragments no free site, and 3 more layers gave no value. The 10 chances that a precursor reacts at a collision were 4.2 decades off, too high in 8, which misses, and is no better than guessing one value for all (rev-vdW-DF2 was 4.0 decades off, too high in 8, and misses). About half of those references are our estimates from the dose that saturates a face, whereas the calculation is for its best site. The 12 chances that H₂ or CH₄ reacts at a collision with a metal were 1.6 decades off, too high in 12, which passes (rev-vdW-DF2 was 1.0 decades off, too high in 10, and passes). The 43 full layers' densities were 27% off, which misses. On metals the outcome was right for 42 of 43 molecules that react on heating, and 18 of 27 that leave whole, which misses. Another 5 of its slowest cases hadn't ended. No rate was checked for a precursor of Mo, Ru or Hf, on a native oxide, or for any precursor on a layer.", "Outside the rates, energies are electronic ones, extrapolated to no smearing, with no zero-point, thermal or entropy terms and no spin–orbit coupling. They hold for this slab and coverage, and the slab's size wasn't varied for this case.", "The layer is one small, perfect patch, and its neighbours' rearranging adds noise to every energy. A molecule beside a gap, a step or an earlier loss may go much sooner. One that has made further bonds to the face or to its neighbours, which this layer leaves out, may go much later.", "These are calculated steps on ideal slabs, and no forecast of whether or where a film grows, even where the methods agree. A rule that we built on such steps called 22 of 50 published cases of selective deposition rightly (44%), where always saying “no selectivity” gets 25.", "The TaN(100) slab isn't in its lowest form. The values here count from the slab as it was prepared, unless they say otherwise. We didn't test whether a state has taken a lower form.", "Our TaN(100) has only three planes, which may be too few. "], "doubts": ["Real cubic TaN has vacancies. This perfect, thin slab distorts, which lifts one top N in four and lowers the energy by about 0.17 eV for each top Ta. That pattern is this cell's, not a measured one, and an adsorbate can change it.", "Some of these results are doubtful; see the notes after them."], "other_sorts_that_were_searched": [{"sort": "the group's removal with the co-reactant", "equation": "C₄H₁₂NSi* + H₂O → C₄H₁₃NOSi + H*", "outcome": "The potential found no path."}], "notes_on_the_results": {"doubts": ["No bound state of the whole molecule was found.", "No result was reached for the group's removal with the co-reactant, which might be fast.", "The single point of the surface alone, whose energy is the one used, lies 0.05 eV below the run that made its structure, so the two are probably in different electronic states.", "The program warned of the electronic state or energy of the surface alone (changed order)."]}, "run_times": ["r²SCAN+rVV10 relaxation, with the learned potential PET-MAD choosing the steps (150 atoms): 1,605 s on 16 vCPUs (Intel Xeon).", "r²SCAN+rVV10 single point, with a search for lower electronic states (150 atoms): 4,387 s on 32 vCPUs (AMD EPYC).", "r²SCAN+rVV10 relaxation of a molecule in the DFT code, with the learned potential PET-MAD choosing the steps (3 atoms): 14 s on 8 vCPUs (AMD EPYC).", "r²SCAN+rVV10 single point of a molecule in the DFT code, with a search for lower electronic states (3 atoms): 15 s on 8 vCPUs (AMD EPYC).", "search for the step's paths with the learned potential PET-MAD and D3(BJ) (153 atoms): 5,215 s on 32 vCPUs (Intel Xeon)."]}